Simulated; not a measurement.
{"formula": "CaB9N", "space_group": "R-3m", "property": "relaxed structure and formation energy", "method": {"name": "r²SCAN", "program": "dft", "known_error": "On alloys and other crystals with few anions or none in our tests, it missed measured formation enthalpies by 0.05 eV per atom and volumes by 1.5% on average. Its competing phases and elements may have used any of our builds. Put on one zero, their energies agreed within 0.13 meV per atom in nine of ten, but about one magnetic run in fifty ended in another state."}, "notes": ["A learned potential took the relaxation's first steps, and DFT finished it. No distortion of lower symmetry was looked for, except any that an order of spins or orbitals brings, so the crystal may be unstable against one.", "The hull is built from a list of measured and predicted phases of these elements, in the same method. Most of those were relaxed by a learned potential and then loosely by DFT, which in a few left the potential's cell as it was.", "A label such as B1 counts that element's sites, in the structure's order.", "The formation energy is relative to fcc Ca, α-rhombohedral B and N₂ molecules.", "Our list of phases has no other structure of this formula, so none was compared."], "structure": {"cell": {"a": 5.541, "c": 20.444}, "sites": [["Ca", "6c", 0, 0, 0.2006], ["B", "18h", 0.1034, 0.8966, 0.5362], ["B", "18h", 0.1074, 0.8926, 0.0681], ["B", "18h", 0.1564, 0.8436, 0.6808], ["N", "6c", 0, 0, 0.3103]], "relaxed_in": "r²SCAN", "before_relaxation": {"source": "a guess, made by putting other elements into another crystal's structure, and relaxing or resizing it with learned potentials", "space_group": "R-3m", "cell": {"a": 5.546, "c": 20.536}, "sites": [["Ca", "6c", 0, 0, 0.2016], ["B", "18h", 0.103, 0.897, 0.536], ["B", "18h", 0.1074, 0.8926, 0.0688], ["B", "18h", 0.1564, 0.8436, 0.6805], ["N", "6c", 0, 0, 0.3114]]}}, "values": {"formation_energy_eV_per_atom": -0.554, "energy_above_hull_meV_per_atom": 0, "cohesive_energy_eV_per_atom": 6.24, "band_gap_eV": 0.92, "gap_is_direct": true, "least_direct_gap_eV": 0.92, "density_g_per_cm3": 2.77, "volume_Å3_per_atom": 8.24, "magnetic_order": "none", "dimensions_of_bonding": 3, "is_polar": false, "nearest_neighbours_Å": {"B–N": 1.51, "B–B": 1.72, "Ca–N": 2.24}, "neighbours": {"Ca": "1 N at 2.24 Å", "B1": "5 B (2 at 1.72, 1 at 1.73 and 2 at 1.78 Å)", "B2": "6 B at 1.73 to 1.85 Å", "B3": "1 N at 1.51 Å and 5 B (2 at 1.79, 1 at 1.81 and 2 at 1.85 Å)", "N": "3 B at 1.51 Å and 1 Ca at 2.24 Å"}, "shortest_distances_of_other_pairs_Å": {"Ca–Ca": 3.49}, "lowest_mixture_of_other_formulas": [{"formula": "CaB6", "space_group": "Pm-3m", "share_of_atoms": 0.636, "formation_energy_eV_per_atom": -0.477, "structure_is_from": "the Materials Project"}, {"formula": "BN", "space_group": "P6_3/mmc", "share_of_atoms": 0.182, "formation_energy_eV_per_atom": -1.379, "structure_is_from": "the Materials Project"}, {"formula": "B", "share_of_atoms": 0.182}], "energy_above_that_mixture_meV_per_atom": 0}, "notes_on_the_results": {"notes": ["The relaxed crystal is itself among the listed phases, one built by analogy with a form of MgB₉N.", "No moments survive from a start with parallel spins.", "The band gap is direct, at the zone-boundary point k = (0.5, 0, 0.5). Here k is in the reciprocal axes of the conventional cell.", "At its size, the gap in r²SCAN is typically 20 to 40% too narrow, by our tests, and can be under half the real one."]}, "run_times": {"relaxation_and_ground_state": ["The learned potential PET-MAD, first guess at the structure, which DFT may not use (22 atoms): 18 s on 4 vCPUs (AMD EPYC).", "r²SCAN single point, 2 runs (22 atoms): 9 s (245 k-points) and 10 s (4×4×4 k-mesh, spin-polarised) on 4 vCPUs (AMD EPYC).", "r²SCAN relaxation (22 atoms, 108 k-points, 5 steps): 7 s on 16 vCPUs (AMD EPYC).", "r²SCAN single point with band energies (22 atoms, 4×4×4 k-mesh, bands at 51 k-points): 7 s on 16 vCPUs (AMD EPYC).", "r²SCAN single point with band energies, 2 runs (22 atoms, 4×4×4 k-mesh): 7 s (bands at 11 k-points) and 10 s (bands at 18 k-points) on 4 vCPUs (AMD EPYC).", "Together these used 7.3 vCPU-minutes."]}}